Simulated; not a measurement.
{"material": "amorphous P₀.₇Al₀.₃O₁.₈₉N₀.₂₁ on GaN", "family": "amorphous insulators on GaN and silicon carbide", "design": {"channel": "GaN", "host": "P", "guest": "Al", "share": 0.3, "nitrogen": 0.1}, "what": "one periodic stack of amorphous P₀.₇Al₀.₃O₁.₈₉N₀.₂₁ and GaN(0001), with two interfaces", "formula": "Al12Ga120H18N129O81P27", "method": "Quenched from the melt with the learned potential PET-MAD, and partly relaxed in r²SCAN with the channel's inner planes held. The barriers use this stack's line-up, HSE06 edges for the channel, and dielectric-dependent PBE0 edges for the vibrating glass. The channel is two mirrored halves, whose backs are capped with hydrogen and face each other across a gap.", "check_against_measurements": {"summary": "Barriers for holes were compared with 18 photoemission values from three groups, mostly of simple oxides on GaN. A change of insulator within one group's values was 0.63 eV off, against 1.03 eV for predicting no change, but among the metal oxides alone it was hardly better than predicting no change. Barriers for electrons failed the same check (1.6 eV off, no better than no change), and oxynitrides, the interface's own dipole and the other properties are unchecked.", "properties": {"barrier for holes": {"bar": "missed, with an error in a change of 0.63 eV, where 0.5 was allowed and predicting no change gives 1.03", "least_change_taken_as_resolved": "0.65 eV"}}, "failed": {"barrier for electrons": "an error in a change of 1.63 eV, against a bar of 0.50 and 1.60 for predicting no change"}}, "known_limit": "Against 12 measured cases on GaN and SiC, ten of this method's conduction edges were within about 0.8 eV, as often high as low. MgO's was about 3 eV too low, and that of an oxide of Al and Ti 1.5 eV too high. So a change in the barrier for electrons between insulators was no better than predicting none.", "caveats": ["By our own rule, a cell is partly crystallised if its cations' strongest Bragg peak is over half a perfect crystal's. Glassy ones have 0.15 to 0.4 of it, and some lie between.", "The hybrid's gaps of these glasses can miss those of real films by about 2 eV either way. Silica's is 9.9 eV against a measured 8.9 (Afanas'ev and Stesmans, 2000), and MgO's barriers on GaN are 2.3 eV for holes and 0.1 for electrons, against a measured 1.2 and 2.8 (Supardan and colleagues, 2019)."], "quench_ps": 13.8, "partly_crystallised": false, "strongest_bragg_peak_of_the_cations": 0.215, "barriers_ev": {"electrons": 4.294, "holes": 1.327}, "r2scan_gap_at_one_k_point_ev": 0.998, "largest_force_left_ev_angstrom": 0.07, "structure_from_learned_potential": {"lattice_angstrom": [[9.567, 5.524, 0.0], [-9.567, 5.524, 0.0], [0.0, 0.0, 48.715]], "sites_fractional": [["Ga", 0.0072, 0.5012, 0.5765], ["Ga", 0.1708, 0.8404, 0.5766], ["Ga", 0.0043, 0.0036, 0.5783], ["Ga", 0.1584, 0.3249, 0.578], ["Ga", 0.3337, 0.6758, 0.5738], ["Ga", 0.3549, 0.1665, 0.575], ["Ga", 0.5041, 0.4971, 0.5741], ["Ga", 0.6681, 0.8329, 0.5747], ["Ga", 0.5109, 0.0068, 0.5754], ["Ga", 0.6559, 0.3198, 0.5723], ["Ga", 0.831, 0.662, 0.577], ["Ga", 0.841, 0.1805, 0.5763], ["N", 0.1633, 0.6713, 0.5618], ["N", 0.3389, 0.9955, 0.5622], ["N", 0.1784, 0.1646, 0.5651], ["N", 0.332, 0.4996, 0.5662], ["N", 0.5043, 0.8356, 0.562], ["N", 0.4999, 0.3357, 0.5591], ["N", 0.6686, 0.6671, 0.5629], ["N", 0.8378, 0.0052, 0.5651], ["N", 0.6732, 0.1644, 0.5598], ["N", 0.8322, 0.4941, 0.5651], ["N", 0.9974, 0.8307, 0.5643], ["N", 0.0055, 0.3398, 0.5613], ["Ga", 0.1652, 0.6673, 0.5223], ["Ga", 0.3339, 0.999, 0.5223], ["Ga", 0.1683, 0.1662, 0.5238], ["Ga", 0.3321, 0.4989, 0.5235], ["Ga", 0.5007, 0.8343, 0.5222], ["Ga", 0.4993, 0.333, 0.5205], ["Ga", 0.6675, 0.6669, 0.5224], ["Ga", 0.8347, 0.0018, 0.5236], ["Ga", 0.6675, 0.1657, 0.5213], ["Ga", 0.8341, 0.4994, 0.5233], ["Ga", 0.9998, 0.833, 0.5235], ["Ga", 0.0003, 0.3342, 0.5223], ["N", 0.0, 0.5, 0.5095], ["N", 0.1667, 0.8333, 0.5095], ["N", 0.0, 0.0, 0.5095], ["N", 0.1667, 0.3333, 0.5095], ["N", 0.3333, 0.6667, 0.5095], ["N", 0.3333, 0.1667, 0.5095], ["N", 0.5, 0.5, 0.5095], ["N", 0.6667, 0.8333, 0.5095], ["N", 0.5, 0.0, 0.5095], ["N", 0.6667, 0.3333, 0.5095], ["N", 0.8333, 0.6667, 0.5095], ["N", 0.8333, 0.1667, 0.5095], ["Ga", 0.0, 0.5, 0.4693], ["Ga", 0.1667, 0.8333, 0.4693], ["Ga", 0.0, 0.0, 0.4693], ["Ga", 0.1667, 0.3333, 0.4693], ["Ga", 0.3333, 0.6667, 0.4693], ["Ga", 0.3333, 0.1667, 0.4693], ["Ga", 0.5, 0.5, 0.4693], ["Ga", 0.6667, 0.8333, 0.4693], ["Ga", 0.5, 0.0, 0.4693], ["Ga", 0.6667, 0.3333, 0.4693], ["Ga", 0.8333, 0.6667, 0.4693], ["Ga", 0.8333, 0.1667, 0.4693], ["N", 0.1667, 0.6667, 0.4562], ["N", 0.3333, 1.0, 0.4562], ["N", 0.1667, 0.1667, 0.4562], ["N", 0.3333, 0.5, 0.4562], ["N", 0.5, 0.8333, 0.4562], ["N", 0.5, 0.3333, 0.4562], ["N", 0.6667, 0.6667, 0.4562], ["N", 0.8333, 1.0, 0.4562], ["N", 0.6667, 0.1667, 0.4562], ["N", 0.8333, 0.5, 0.4562], ["N", 0.0, 0.8333, 0.4562], ["N", 1.0, 0.3333, 0.4562], ["Ga", 0.1667, 0.6667, 0.416], ["Ga", 0.3333, 1.0, 0.416], ["Ga", 0.1667, 0.1667, 0.416], ["Ga", 0.3333, 0.5, 0.416], ["Ga", 0.5, 0.8333, 0.416], ["Ga", 0.5, 0.3333, 0.416], ["Ga", 0.6667, 0.6667, 0.416], ["Ga", 0.8333, 1.0, 0.416], ["Ga", 0.6667, 0.1667, 0.416], ["Ga", 0.8333, 0.5, 0.416], ["Ga", 0.0, 0.8333, 0.416], ["Ga", 1.0, 0.3333, 0.416], ["N", 0.0, 0.5, 0.4029], ["N", 0.1667, 0.8333, 0.4029], ["N", 0.0, 0.0, 0.4029], ["N", 0.1667, 0.3333, 0.4029], ["N", 0.3333, 0.6667, 0.4029], ["N", 0.3333, 0.1667, 0.4029], ["N", 0.5, 0.5, 0.4029], ["N", 0.6667, 0.8333, 0.4029], ["N", 0.5, 0.0, 0.4029], ["N", 0.6667, 0.3333, 0.4029], ["N", 0.8333, 0.6667, 0.4029], ["N", 0.8333, 0.1667, 0.4029], ["Ga", 0.0, 0.5, 0.3627], ["Ga", 0.1667, 0.8333, 0.3627], ["Ga", 0.0, 0.0, 0.3627], ["Ga", 0.1667, 0.3333, 0.3627], ["Ga", 0.3333, 0.6667, 0.3627], ["Ga", 0.3333, 0.1667, 0.3627], ["Ga", 0.5, 0.5, 0.3627], ["Ga", 0.6667, 0.8333, 0.3627], ["Ga", 0.5, 0.0, 0.3627], ["Ga", 0.6667, 0.3333, 0.3627], ["Ga", 0.8333, 0.6667, 0.3627], ["Ga", 0.8333, 0.1667, 0.3627], ["N", 0.1667, 0.6667, 0.3496], ["N", 0.3333, 1.0, 0.3496], ["N", 0.1667, 0.1667, 0.3496], ["N", 0.3333, 0.5, 0.3496], ["N", 0.5, 0.8333, 0.3496], ["N", 0.5, 0.3333, 0.3496], ["N", 0.6667, 0.6667, 0.3496], ["N", 0.8333, 1.0, 0.3496], ["N", 0.6667, 0.1667, 0.3496], ["N", 0.8333, 0.5, 0.3496], ["N", 0.0, 0.8333, 0.3496], ["N", 1.0, 0.3333, 0.3496], ["H", 0.3333, 1.0, 0.3286], ["H", 0.1667, 0.1667, 0.3286], ["H", 0.3333, 0.5, 0.3286], ["H", 0.5, 0.8333, 0.3286], ["H", 0.6667, 0.6667, 0.3286], ["H", 0.6667, 0.1667, 0.3286], ["H", 0.8333, 0.5, 0.3286], ["H", 0.0, 0.8333, 0.3286], ["H", 1.0, 0.3333, 0.3286], ["Ga", 0.0005, 0.5119, 0.9995], ["Ga", 0.1622, 0.8273, 0.9984], ["Ga", 0.996, 0.9973, 0.0032], ["Ga", 0.162, 0.3311, 0.0002], ["Ga", 0.331, 0.66, 0.9985], ["Ga", 0.3367, 0.1626, 0.0012], ["Ga", 0.5085, 0.4991, 0.9996], ["Ga", 0.6696, 0.8311, 0.0004], ["Ga", 0.5044, 0.9996, 1.0], ["Ga", 0.6681, 0.3269, 0.0014], ["Ga", 0.8483, 0.6658, 0.9958], ["Ga", 0.835, 0.1655, 0.0032], ["N", 0.1738, 0.669, 0.0135], ["N", 0.3341, 0.9937, 0.0127], ["N", 0.1684, 0.1658, 0.0125], ["N", 0.3368, 0.4955, 0.0112], ["N", 0.4988, 0.8275, 0.0111], ["N", 0.5012, 0.3303, 0.0128], ["N", 0.6747, 0.6651, 0.012], ["N", 0.83, 0.9979, 0.0157], ["N", 0.666, 0.162, 0.0153], ["N", 0.8278, 0.496, 0.0135], ["N", 0.0019, 0.8326, 0.0132], ["N", 0.001, 0.3415, 0.0134], ["Ga", 0.1678, 0.6674, 0.0531], ["Ga", 0.3331, 0.9981, 0.0529], ["Ga", 0.1672, 0.1667, 0.0533], ["Ga", 0.3343, 0.4999, 0.0526], ["Ga", 0.4997, 0.8324, 0.0525], ["Ga", 0.5006, 0.3333, 0.0533], ["Ga", 0.6692, 0.6665, 0.0524], ["Ga", 0.8322, 0.9994, 0.0547], ["Ga", 0.6663, 0.1661, 0.0543], ["Ga", 0.8328, 0.5003, 0.0531], ["Ga", 0.9998, 0.8316, 0.0531], ["Ga", 0.0002, 0.3356, 0.0534], ["N", 0.0, 0.5, 0.0665], ["N", 0.1667, 0.8333, 0.0665], ["N", 0.0, 0.0, 0.0665], ["N", 0.1667, 0.3333, 0.0665], ["N", 0.3333, 0.6667, 0.0665], ["N", 0.3333, 0.1667, 0.0665], ["N", 0.5, 0.5, 0.0665], ["N", 0.6667, 0.8333, 0.0665], ["N", 0.5, 0.0, 0.0665], ["N", 0.6667, 0.3333, 0.0665], ["N", 0.8333, 0.6667, 0.0665], ["N", 0.8333, 0.1667, 0.0665], ["Ga", 0.0, 0.5, 0.1066], ["Ga", 0.1667, 0.8333, 0.1066], ["Ga", 0.0, 0.0, 0.1066], ["Ga", 0.1667, 0.3333, 0.1066], ["Ga", 0.3333, 0.6667, 0.1066], ["Ga", 0.3333, 0.1667, 0.1066], ["Ga", 0.5, 0.5, 0.1066], ["Ga", 0.6667, 0.8333, 0.1066], ["Ga", 0.5, 0.0, 0.1066], ["Ga", 0.6667, 0.3333, 0.1066], ["Ga", 0.8333, 0.6667, 0.1066], ["Ga", 0.8333, 0.1667, 0.1066], ["N", 0.1667, 0.6667, 0.1198], ["N", 0.3333, 1.0, 0.1198], ["N", 0.1667, 0.1667, 0.1198], ["N", 0.3333, 0.5, 0.1198], ["N", 0.5, 0.8333, 0.1198], ["N", 0.5, 0.3333, 0.1198], ["N", 0.6667, 0.6667, 0.1198], ["N", 0.8333, 1.0, 0.1198], ["N", 0.6667, 0.1667, 0.1198], ["N", 0.8333, 0.5, 0.1198], ["N", 0.0, 0.8333, 0.1198], ["N", 1.0, 0.3333, 0.1198], ["Ga", 0.1667, 0.6667, 0.1599], ["Ga", 0.3333, 1.0, 0.1599], ["Ga", 0.1667, 0.1667, 0.1599], ["Ga", 0.3333, 0.5, 0.1599], ["Ga", 0.5, 0.8333, 0.1599], ["Ga", 0.5, 0.3333, 0.1599], ["Ga", 0.6667, 0.6667, 0.1599], ["Ga", 0.8333, 1.0, 0.1599], ["Ga", 0.6667, 0.1667, 0.1599], ["Ga", 0.8333, 0.5, 0.1599], ["Ga", 0.0, 0.8333, 0.1599], ["Ga", 1.0, 0.3333, 0.1599], ["N", 0.0, 0.5, 0.1731], ["N", 0.1667, 0.8333, 0.1731], ["N", 0.0, 0.0, 0.1731], ["N", 0.1667, 0.3333, 0.1731], ["N", 0.3333, 0.6667, 0.1731], ["N", 0.3333, 0.1667, 0.1731], ["N", 0.5, 0.5, 0.1731], ["N", 0.6667, 0.8333, 0.1731], ["N", 0.5, 0.0, 0.1731], ["N", 0.6667, 0.3333, 0.1731], ["N", 0.8333, 0.6667, 0.1731], ["N", 0.8333, 0.1667, 0.1731], ["Ga", 0.0, 0.5, 0.2133], ["Ga", 0.1667, 0.8333, 0.2133], ["Ga", 0.0, 0.0, 0.2133], ["Ga", 0.1667, 0.3333, 0.2133], ["Ga", 0.3333, 0.6667, 0.2133], ["Ga", 0.3333, 0.1667, 0.2133], ["Ga", 0.5, 0.5, 0.2133], ["Ga", 0.6667, 0.8333, 0.2133], ["Ga", 0.5, 0.0, 0.2133], ["Ga", 0.6667, 0.3333, 0.2133], ["Ga", 0.8333, 0.6667, 0.2133], ["Ga", 0.8333, 0.1667, 0.2133], ["N", 0.1667, 0.6667, 0.2264], ["N", 0.3333, 1.0, 0.2264], ["N", 0.1667, 0.1667, 0.2264], ["N", 0.3333, 0.5, 0.2264], ["N", 0.5, 0.8333, 0.2264], ["N", 0.5, 0.3333, 0.2264], ["N", 0.6667, 0.6667, 0.2264], ["N", 0.8333, 1.0, 0.2264], ["N", 0.6667, 0.1667, 0.2264], ["N", 0.8333, 0.5, 0.2264], ["N", 0.0, 0.8333, 0.2264], ["N", 1.0, 0.3333, 0.2264], ["H", 0.3333, 1.0, 0.2473], ["H", 0.1667, 0.1667, 0.2473], ["H", 0.3333, 0.5, 0.2473], ["H", 0.5, 0.8333, 0.2473], ["H", 0.6667, 0.6667, 0.2473], ["H", 0.6667, 0.1667, 0.2473], ["H", 0.8333, 0.5, 0.2473], ["H", 0.0, 0.8333, 0.2473], ["H", 1.0, 0.3333, 0.2473], ["P", 0.6016, 0.6561, 0.8067], ["O", 0.3102, 0.3282, 0.6494], ["Al", 0.8415, 0.3657, 0.9115], ["N", 0.5367, 0.5159, 0.7901], ["O", 0.7786, 0.178, 0.7854], ["P", 0.6582, 0.9346, 0.6295], ["O", 0.4742, 0.9405, 0.6981], ["P", 0.0416, 0.5436, 0.7264], ["N", 0.7026, 0.3831, 0.6404], ["O", 0.6866, 0.2994, 0.9641], ["O", 0.9351, 0.9785, 0.9676], ["P", 0.8084, 0.1033, 0.7601], ["N", 0.8919, 0.0288, 0.7684], ["O", 0.3633, 0.3829, 0.9282], ["O", 0.7657, 0.3596, 0.6929], ["P", 0.8342, 0.8687, 0.7706], ["O", 0.296, 0.0186, 0.9169], ["O", 0.3143, 0.7479, 0.6082], ["O", 0.7963, 0.6262, 0.6152], ["O", 0.1821, 0.646, 0.8685], ["O", 0.2683, 0.6014, 0.962], ["O", 0.9392, 0.4988, 0.7499], ["P", 0.5704, 0.5345, 0.686], ["O", 0.8615, 0.5485, 0.9186], ["P", 0.8244, 0.8546, 0.9511], ["O", 0.114, 0.043, 0.8875], ["O", 0.8945, 0.3216, 0.6593], ["O", 0.6368, 0.8063, 0.614], ["P", 0.4338, 0.4658, 0.7644], ["O", 0.4454, 0.5603, 0.6862], ["Al", 0.4057, 0.5087, 0.6508], ["P", 0.825, 0.4159, 0.6641], ["P", 0.1676, 0.9408, 0.8943], ["O", 0.0367, 0.7235, 0.8407], ["O", 0.5716, 0.114, 0.6583], ["O", 0.0366, 0.6559, 0.7088], ["P", 0.5135, 0.4672, 0.9324], ["O", 0.2514, 0.5422, 0.908], ["O", 0.9843, 0.9528, 0.6157], ["P", 0.2903, 0.6659, 0.9329], ["O", 0.4039, 0.1126, 0.7123], ["O", 0.1955, 0.6187, 0.7385], ["O", 0.5315, 0.1498, 0.7751], ["O", 0.7786, 0.8128, 0.739], ["Al", 0.9419, 0.2251, 0.6346], ["P", 0.6996, 0.6517, 0.7346], ["O", 0.9932, 0.4374, 0.8888], ["N", 0.1442, 0.6631, 0.9225], ["O", 0.587, 0.0032, 0.6129], ["O", 0.3484, 0.7532, 0.7769], ["O", 0.7112, 0.3687, 0.889], ["O", 0.9801, 0.1891, 0.9204], ["O", 0.521, 0.1894, 0.5999], ["O", 0.8119, 0.2438, 0.6104], ["N", 0.6014, 0.557, 0.6535], ["Al", 0.9208, 0.6244, 0.7731], ["O", 0.1115, 0.7332, 0.7725], ["O", 0.8507, 0.9023, 0.9213], ["O", 0.8545, 0.7314, 0.956], ["O", 0.6791, 0.8133, 0.962], ["P", 0.1826, 0.7742, 0.8515], ["O", 0.5652, 0.5049, 0.9619], ["O", 0.7337, 0.09, 0.6912], ["Al", 0.3875, 0.2597, 0.7164], ["O", 0.711, 0.6739, 0.8277], ["P", 0.5928, 0.0185, 0.6775], ["P", 0.2182, 0.6295, 0.6281], ["O", 0.0307, 0.8229, 0.6529], ["O", 0.642, 0.003, 0.7562], ["O", 0.4264, 0.7891, 0.928], ["P", 0.249, 0.0402, 0.9462], ["O", 0.235, 0.2129, 0.6951], ["O", 0.7043, 0.6472, 0.7018], ["O", 0.1987, 0.6845, 0.655], ["O", 0.8047, 0.6097, 0.8704], ["N", 0.2363, 0.9049, 0.8706], ["N", 0.8254, 0.1607, 0.9643], ["O", 0.1831, 0.0789, 0.65], ["O", 0.0527, 0.2083, 0.6631], ["O", 0.3693, 0.1487, 0.9633], ["O", 0.3057, 0.4731, 0.765], ["O", 0.1004, 0.2928, 0.9643], ["O", 0.0256, 0.4219, 0.7088], ["P", 0.1901, 0.2099, 0.6654], ["O", 0.1472, 0.0902, 0.9409], ["Al", 0.4225, 0.799, 0.8095], ["O", 0.7723, 0.5867, 0.7481], ["O", 0.7095, 0.1893, 0.922], ["Al", 0.859, 0.2677, 0.7032], ["Al", 0.6395, 0.1972, 0.6256], ["O", 0.8518, 0.5539, 0.8042], ["P", 0.2413, 0.7544, 0.7578], ["N", 0.6212, 0.5307, 0.9092], ["Al", 0.0183, 0.055, 0.9157], ["P", 0.7449, 0.5178, 0.8954], ["P", 0.3407, 0.9543, 0.7109], ["Al", 0.0859, 0.7263, 0.6749], ["O", 0.9255, 0.569, 0.6623], ["O", 0.9965, 0.6353, 0.9729], ["O", 0.1786, 0.8941, 0.9606], ["O", 0.0789, 0.5289, 0.6135], ["P", 0.6692, 0.5055, 0.6296], ["O", 0.2895, 0.7949, 0.8297], ["O", 0.0581, 0.2421, 0.6086], ["O", 0.5797, 0.8911, 0.6585], ["O", 0.1974, 0.931, 0.6124], ["O", 0.5442, 0.4476, 0.6092], ["O", 0.9627, 0.3877, 0.9396], ["O", 0.2324, 0.8914, 0.6883], ["Al", 0.0041, 0.6969, 0.938], ["P", 0.9724, 0.2588, 0.9472], ["O", 0.5304, 0.3924, 0.6973], ["O", 0.0456, 0.8272, 0.9111], ["P", 0.0939, 0.9402, 0.6325], ["O", 0.6896, 0.7926, 0.7861], ["N", 0.3088, 0.8878, 0.7393], ["P", 0.6871, 0.1668, 0.9527], ["O", 0.8076, 0.0387, 0.6362], ["O", 0.301, 0.552, 0.6327], ["O", 0.5435, 0.5898, 0.7401], ["O", 0.8679, 0.1989, 0.7358], ["O", 0.5581, 0.9743, 0.806], ["Al", 0.8486, 0.6322, 0.834], ["O", 0.9274, 0.8128, 0.7784], ["P", 0.1302, 0.5657, 0.8962], ["O", 0.4979, 0.697, 0.8188], ["O", 0.5563, 0.0348, 0.9626], ["O", 0.4163, 0.3334, 0.7492], ["P", 0.607, 0.0784, 0.7823]]}, "structure_after_r2scan": {"lattice_angstrom": [[9.567, 5.524, 0.0], [-9.567, 5.524, 0.0], [0.0, 0.0, 48.715]], "sites_fractional": [["Ga", 0.0062, 0.5032, 0.5764], ["Ga", 0.1703, 0.8416, 0.5769], ["Ga", 0.0027, 0.005, 0.5786], ["Ga", 0.1563, 0.3256, 0.5779], ["Ga", 0.3323, 0.6771, 0.5741], ["Ga", 0.3544, 0.1684, 0.5753], ["Ga", 0.503, 0.498, 0.5743], ["Ga", 0.667, 0.834, 0.5753], ["Ga", 0.5101, 0.0078, 0.5758], ["Ga", 0.656, 0.3208, 0.5727], ["Ga", 0.83, 0.6635, 0.5773], ["Ga", 0.8423, 0.1827, 0.577], ["N", 0.1629, 0.6729, 0.5617], ["N", 0.3383, 0.997, 0.5624], ["N", 0.1774, 0.1657, 0.5651], ["N", 0.3311, 0.5009, 0.5663], ["N", 0.5035, 0.8364, 0.5622], ["N", 0.5, 0.3371, 0.5591], ["N", 0.6676, 0.6686, 0.563], ["N", 0.8363, 0.0057, 0.5651], ["N", 0.6723, 0.165, 0.56], ["N", 0.8313, 0.4958, 0.565], ["N", 0.9967, 0.8318, 0.5643], ["N", 0.0044, 0.3422, 0.561], ["Ga", 0.1651, 0.6675, 0.5223], ["Ga", 0.334, 0.9991, 0.5225], ["Ga", 0.1684, 0.1663, 0.5239], ["Ga", 0.3318, 0.4991, 0.5237], ["Ga", 0.5009, 0.8346, 0.5224], ["Ga", 0.4994, 0.3331, 0.5206], ["Ga", 0.6674, 0.6673, 0.5226], ["Ga", 0.8343, 0.0019, 0.5238], ["Ga", 0.6675, 0.1657, 0.5215], ["Ga", 0.8338, 0.4996, 0.5235], ["Ga", 0.9996, 0.833, 0.5237], ["Ga", 0.9999, 0.3344, 0.5222], ["N", 0.0, 0.5, 0.5095], ["N", 0.1667, 0.8333, 0.5095], ["N", 0.0, 0.0, 0.5095], ["N", 0.1667, 0.3333, 0.5095], ["N", 0.3333, 0.6667, 0.5095], ["N", 0.3333, 0.1667, 0.5095], ["N", 0.5, 0.5, 0.5095], ["N", 0.6667, 0.8333, 0.5095], ["N", 0.5, 0.0, 0.5095], ["N", 0.6667, 0.3333, 0.5095], ["N", 0.8333, 0.6667, 0.5095], ["N", 0.8333, 0.1667, 0.5095], ["Ga", 0.0, 0.5, 0.4693], ["Ga", 0.1667, 0.8333, 0.4693], ["Ga", 0.0, 0.0, 0.4693], ["Ga", 0.1667, 0.3333, 0.4693], ["Ga", 0.3333, 0.6667, 0.4693], ["Ga", 0.3333, 0.1667, 0.4693], ["Ga", 0.5, 0.5, 0.4693], ["Ga", 0.6667, 0.8333, 0.4693], ["Ga", 0.5, 0.0, 0.4693], ["Ga", 0.6667, 0.3333, 0.4693], ["Ga", 0.8333, 0.6667, 0.4693], ["Ga", 0.8333, 0.1667, 0.4693], ["N", 0.1667, 0.6667, 0.4562], ["N", 0.3333, 1.0, 0.4562], ["N", 0.1667, 0.1667, 0.4562], ["N", 0.3333, 0.5, 0.4562], ["N", 0.5, 0.8333, 0.4562], ["N", 0.5, 0.3333, 0.4562], ["N", 0.6667, 0.6667, 0.4562], ["N", 0.8333, 1.0, 0.4562], ["N", 0.6667, 0.1667, 0.4562], ["N", 0.8333, 0.5, 0.4562], ["N", 0.0, 0.8333, 0.4562], ["N", 1.0, 0.3333, 0.4562], ["Ga", 0.1667, 0.6667, 0.416], ["Ga", 0.3333, 1.0, 0.416], ["Ga", 0.1667, 0.1667, 0.416], ["Ga", 0.3333, 0.5, 0.416], ["Ga", 0.5, 0.8333, 0.416], ["Ga", 0.5, 0.3333, 0.416], ["Ga", 0.6667, 0.6667, 0.416], ["Ga", 0.8333, 1.0, 0.416], ["Ga", 0.6667, 0.1667, 0.416], ["Ga", 0.8333, 0.5, 0.416], ["Ga", 0.0, 0.8333, 0.416], ["Ga", 1.0, 0.3333, 0.416], ["N", 0.0, 0.5, 0.4029], ["N", 0.1667, 0.8333, 0.4029], ["N", 0.0, 0.0, 0.4029], ["N", 0.1667, 0.3333, 0.4029], ["N", 0.3333, 0.6667, 0.4029], ["N", 0.3333, 0.1667, 0.4029], ["N", 0.5, 0.5, 0.4029], ["N", 0.6667, 0.8333, 0.4029], ["N", 0.5, 0.0, 0.4029], ["N", 0.6667, 0.3333, 0.4029], ["N", 0.8333, 0.6667, 0.4029], ["N", 0.8333, 0.1667, 0.4029], ["Ga", 0.0, 0.5, 0.3627], ["Ga", 0.1667, 0.8333, 0.3627], ["Ga", 0.0, 0.0, 0.3627], ["Ga", 0.1667, 0.3333, 0.3627], ["Ga", 0.3333, 0.6667, 0.3627], ["Ga", 0.3333, 0.1667, 0.3627], ["Ga", 0.5, 0.5, 0.3627], ["Ga", 0.6667, 0.8333, 0.3627], ["Ga", 0.5, 0.0, 0.3627], ["Ga", 0.6667, 0.3333, 0.3627], ["Ga", 0.8333, 0.6667, 0.3627], ["Ga", 0.8333, 0.1667, 0.3627], ["N", 0.1667, 0.6667, 0.3496], ["N", 0.3333, 1.0, 0.3496], ["N", 0.1667, 0.1667, 0.3496], ["N", 0.3333, 0.5, 0.3496], ["N", 0.5, 0.8333, 0.3496], ["N", 0.5, 0.3333, 0.3496], ["N", 0.6667, 0.6667, 0.3496], ["N", 0.8333, 1.0, 0.3496], ["N", 0.6667, 0.1667, 0.3496], ["N", 0.8333, 0.5, 0.3496], ["N", 0.0, 0.8333, 0.3496], ["N", 1.0, 0.3333, 0.3496], ["H", 0.3333, 1.0, 0.3286], ["H", 0.1667, 0.1667, 0.3286], ["H", 0.3333, 0.5, 0.3286], ["H", 0.5, 0.8333, 0.3286], ["H", 0.6667, 0.6667, 0.3286], ["H", 0.6667, 0.1667, 0.3286], ["H", 0.8333, 0.5, 0.3286], ["H", 0.0, 0.8333, 0.3286], ["H", 1.0, 0.3333, 0.3286], ["Ga", 0.9993, 0.5136, 0.9991], ["Ga", 0.1609, 0.8293, 0.9983], ["Ga", 0.9942, 0.9976, 0.0032], ["Ga", 0.1601, 0.3318, 0.0], ["Ga", 0.3288, 0.6608, 0.9982], ["Ga", 0.3356, 0.1637, 0.0009], ["Ga", 0.5068, 0.4998, 0.9995], ["Ga", 0.668, 0.8316, 0.0004], ["Ga", 0.5032, 0.0005, 0.0], ["Ga", 0.6669, 0.3281, 0.0015], ["Ga", 0.8472, 0.6662, 0.9958], ["Ga", 0.8333, 0.1662, 0.0031], ["N", 0.1722, 0.6704, 0.0134], ["N", 0.3335, 0.9954, 0.0127], ["N", 0.1669, 0.1663, 0.0124], ["N", 0.3351, 0.4963, 0.0111], ["N", 0.4975, 0.8281, 0.0112], ["N", 0.4998, 0.3311, 0.0129], ["N", 0.6734, 0.6656, 0.012], ["N", 0.8285, 0.9987, 0.0157], ["N", 0.6649, 0.163, 0.0154], ["N", 0.827, 0.4967, 0.0137], ["N", 0.0003, 0.8331, 0.0134], ["N", 0.9996, 0.3426, 0.0134], ["Ga", 0.1676, 0.6676, 0.053], ["Ga", 0.3331, 0.9983, 0.0528], ["Ga", 0.167, 0.1669, 0.0532], ["Ga", 0.334, 0.4999, 0.0524], ["Ga", 0.4994, 0.8325, 0.0524], ["Ga", 0.5004, 0.3334, 0.0532], ["Ga", 0.6691, 0.6666, 0.0523], ["Ga", 0.8319, 0.9995, 0.0546], ["Ga", 0.6662, 0.1662, 0.0543], ["Ga", 0.8327, 0.5004, 0.0531], ["Ga", 0.9996, 0.8317, 0.0531], ["Ga", 0.9999, 0.3359, 0.0533], ["N", 0.0, 0.5, 0.0665], ["N", 0.1667, 0.8333, 0.0665], ["N", 0.0, 0.0, 0.0665], ["N", 0.1667, 0.3333, 0.0665], ["N", 0.3333, 0.6667, 0.0665], ["N", 0.3333, 0.1667, 0.0665], ["N", 0.5, 0.5, 0.0665], ["N", 0.6667, 0.8333, 0.0665], ["N", 0.5, 0.0, 0.0665], ["N", 0.6667, 0.3333, 0.0665], ["N", 0.8333, 0.6667, 0.0665], ["N", 0.8333, 0.1667, 0.0665], ["Ga", 0.0, 0.5, 0.1066], ["Ga", 0.1667, 0.8333, 0.1066], ["Ga", 0.0, 0.0, 0.1066], ["Ga", 0.1667, 0.3333, 0.1066], ["Ga", 0.3333, 0.6667, 0.1066], ["Ga", 0.3333, 0.1667, 0.1066], ["Ga", 0.5, 0.5, 0.1066], ["Ga", 0.6667, 0.8333, 0.1066], ["Ga", 0.5, 0.0, 0.1066], ["Ga", 0.6667, 0.3333, 0.1066], ["Ga", 0.8333, 0.6667, 0.1066], ["Ga", 0.8333, 0.1667, 0.1066], ["N", 0.1667, 0.6667, 0.1198], ["N", 0.3333, 1.0, 0.1198], ["N", 0.1667, 0.1667, 0.1198], ["N", 0.3333, 0.5, 0.1198], ["N", 0.5, 0.8333, 0.1198], ["N", 0.5, 0.3333, 0.1198], ["N", 0.6667, 0.6667, 0.1198], ["N", 0.8333, 1.0, 0.1198], ["N", 0.6667, 0.1667, 0.1198], ["N", 0.8333, 0.5, 0.1198], ["N", 0.0, 0.8333, 0.1198], ["N", 1.0, 0.3333, 0.1198], ["Ga", 0.1667, 0.6667, 0.1599], ["Ga", 0.3333, 1.0, 0.1599], ["Ga", 0.1667, 0.1667, 0.1599], ["Ga", 0.3333, 0.5, 0.1599], ["Ga", 0.5, 0.8333, 0.1599], ["Ga", 0.5, 0.3333, 0.1599], ["Ga", 0.6667, 0.6667, 0.1599], ["Ga", 0.8333, 1.0, 0.1599], ["Ga", 0.6667, 0.1667, 0.1599], ["Ga", 0.8333, 0.5, 0.1599], ["Ga", 0.0, 0.8333, 0.1599], ["Ga", 1.0, 0.3333, 0.1599], ["N", 0.0, 0.5, 0.1731], ["N", 0.1667, 0.8333, 0.1731], ["N", 0.0, 0.0, 0.1731], ["N", 0.1667, 0.3333, 0.1731], ["N", 0.3333, 0.6667, 0.1731], ["N", 0.3333, 0.1667, 0.1731], ["N", 0.5, 0.5, 0.1731], ["N", 0.6667, 0.8333, 0.1731], ["N", 0.5, 0.0, 0.1731], ["N", 0.6667, 0.3333, 0.1731], ["N", 0.8333, 0.6667, 0.1731], ["N", 0.8333, 0.1667, 0.1731], ["Ga", 0.0, 0.5, 0.2133], ["Ga", 0.1667, 0.8333, 0.2133], ["Ga", 0.0, 0.0, 0.2133], ["Ga", 0.1667, 0.3333, 0.2133], ["Ga", 0.3333, 0.6667, 0.2133], ["Ga", 0.3333, 0.1667, 0.2133], ["Ga", 0.5, 0.5, 0.2133], ["Ga", 0.6667, 0.8333, 0.2133], ["Ga", 0.5, 0.0, 0.2133], ["Ga", 0.6667, 0.3333, 0.2133], ["Ga", 0.8333, 0.6667, 0.2133], ["Ga", 0.8333, 0.1667, 0.2133], ["N", 0.1667, 0.6667, 0.2264], ["N", 0.3333, 1.0, 0.2264], ["N", 0.1667, 0.1667, 0.2264], ["N", 0.3333, 0.5, 0.2264], ["N", 0.5, 0.8333, 0.2264], ["N", 0.5, 0.3333, 0.2264], ["N", 0.6667, 0.6667, 0.2264], ["N", 0.8333, 1.0, 0.2264], ["N", 0.6667, 0.1667, 0.2264], ["N", 0.8333, 0.5, 0.2264], ["N", 0.0, 0.8333, 0.2264], ["N", 1.0, 0.3333, 0.2264], ["H", 0.3333, 1.0, 0.2473], ["H", 0.1667, 0.1667, 0.2473], ["H", 0.3333, 0.5, 0.2473], ["H", 0.5, 0.8333, 0.2473], ["H", 0.6667, 0.6667, 0.2473], ["H", 0.6667, 0.1667, 0.2473], ["H", 0.8333, 0.5, 0.2473], ["H", 0.0, 0.8333, 0.2473], ["H", 1.0, 0.3333, 0.2473], ["P", 0.5895, 0.6572, 0.8069], ["O", 0.3062, 0.3314, 0.6481], ["Al", 0.8379, 0.3666, 0.9112], ["N", 0.5259, 0.5179, 0.79], ["O", 0.7676, 0.1802, 0.7884], ["P", 0.655, 0.9384, 0.63], ["O", 0.4715, 0.9464, 0.6986], ["P", 0.0339, 0.55, 0.7268], ["N", 0.6989, 0.3874, 0.6404], ["O", 0.6825, 0.3008, 0.9643], ["O", 0.9314, 0.9773, 0.9679], ["P", 0.7959, 0.1082, 0.7626], ["N", 0.8799, 0.0333, 0.77], ["O", 0.3518, 0.3812, 0.9292], ["O", 0.7611, 0.3646, 0.6925], ["P", 0.8216, 0.8726, 0.7711], ["O", 0.2894, 0.0199, 0.9169], ["O", 0.3109, 0.7517, 0.6079], ["O", 0.7915, 0.6299, 0.6153], ["O", 0.1737, 0.6474, 0.8686], ["O", 0.2632, 0.6024, 0.9621], ["O", 0.9298, 0.506, 0.7499], ["P", 0.5641, 0.5397, 0.686], ["O", 0.8544, 0.5474, 0.918], ["P", 0.8205, 0.8556, 0.951], ["O", 0.1084, 0.045, 0.8875], ["O", 0.8917, 0.3273, 0.6585], ["O", 0.6337, 0.8099, 0.6145], ["P", 0.4218, 0.4684, 0.7645], ["O", 0.4381, 0.5637, 0.6856], ["Al", 0.4018, 0.5117, 0.6504], ["P", 0.8232, 0.42, 0.6638], ["P", 0.1606, 0.9419, 0.8943], ["O", 0.0244, 0.7242, 0.8421], ["O", 0.5695, 0.1185, 0.6587], ["O", 0.0305, 0.6614, 0.7087], ["P", 0.5027, 0.4624, 0.9327], ["O", 0.2511, 0.5497, 0.9079], ["O", 0.9805, 0.9548, 0.6158], ["P", 0.2843, 0.669, 0.9331], ["O", 0.3996, 0.1185, 0.7117], ["O", 0.1871, 0.6246, 0.739], ["O", 0.5221, 0.1571, 0.7788], ["O", 0.7663, 0.8195, 0.7395], ["Al", 0.9372, 0.2284, 0.6347], ["P", 0.6883, 0.6581, 0.7349], ["O", 0.9913, 0.4361, 0.8893], ["N", 0.1368, 0.6629, 0.9228], ["O", 0.5827, 0.0052, 0.6134], ["O", 0.3408, 0.7607, 0.7771], ["O", 0.708, 0.367, 0.8882], ["O", 0.9752, 0.1917, 0.9203], ["O", 0.5189, 0.1923, 0.6001], ["O", 0.8062, 0.2463, 0.6103], ["N", 0.5974, 0.5612, 0.6535], ["Al", 0.9121, 0.6326, 0.7732], ["O", 0.1033, 0.7416, 0.7724], ["O", 0.8455, 0.905, 0.9214], ["O", 0.849, 0.7313, 0.9556], ["O", 0.6755, 0.8149, 0.9621], ["P", 0.1716, 0.7742, 0.8516], ["O", 0.5572, 0.5034, 0.962], ["O", 0.7311, 0.0978, 0.6922], ["Al", 0.3822, 0.2646, 0.7164], ["O", 0.6985, 0.6746, 0.828], ["P", 0.5908, 0.0243, 0.6782], ["P", 0.2148, 0.6337, 0.628], ["O", 0.0254, 0.8271, 0.6535], ["O", 0.6297, 0.01, 0.7584], ["O", 0.4192, 0.7953, 0.9294], ["P", 0.2429, 0.0425, 0.946], ["O", 0.2318, 0.2179, 0.6942], ["O", 0.6954, 0.6552, 0.7019], ["O", 0.195, 0.6898, 0.6546], ["O", 0.7912, 0.6075, 0.8704], ["N", 0.2299, 0.9056, 0.8707], ["N", 0.8212, 0.1615, 0.9644], ["O", 0.1811, 0.0823, 0.6494], ["O", 0.0502, 0.2113, 0.6619], ["O", 0.3643, 0.1517, 0.963], ["O", 0.2928, 0.4737, 0.7655], ["O", 0.0952, 0.2934, 0.9644], ["O", 0.017, 0.4259, 0.7098], ["P", 0.1875, 0.2138, 0.6646], ["O", 0.1412, 0.0926, 0.9407], ["Al", 0.4104, 0.7993, 0.8099], ["O", 0.7626, 0.5938, 0.748], ["O", 0.7052, 0.1912, 0.9221], ["Al", 0.8477, 0.2742, 0.7061], ["Al", 0.6357, 0.2012, 0.626], ["O", 0.8441, 0.56, 0.8042], ["P", 0.2333, 0.7613, 0.758], ["N", 0.6094, 0.5196, 0.9094], ["Al", 0.0128, 0.0576, 0.9154], ["P", 0.7355, 0.5133, 0.895], ["P", 0.3359, 0.96, 0.7108], ["Al", 0.0823, 0.7306, 0.675], ["O", 0.9234, 0.5731, 0.6619], ["O", 0.9923, 0.6374, 0.9728], ["O", 0.1736, 0.8982, 0.9609], ["O", 0.0758, 0.5328, 0.6133], ["P", 0.6649, 0.5089, 0.6297], ["O", 0.2745, 0.7921, 0.8293], ["O", 0.0449, 0.2386, 0.6072], ["O", 0.579, 0.8967, 0.6592], ["O", 0.1915, 0.9294, 0.6127], ["O", 0.5399, 0.4497, 0.6093], ["O", 0.9573, 0.3896, 0.9402], ["O", 0.2304, 0.8958, 0.6878], ["Al", 0.9956, 0.6963, 0.9377], ["P", 0.968, 0.2605, 0.9472], ["O", 0.5255, 0.3983, 0.6974], ["O", 0.0392, 0.8283, 0.9113], ["P", 0.0896, 0.9419, 0.6327], ["O", 0.677, 0.7947, 0.7866], ["N", 0.3022, 0.895, 0.7394], ["P", 0.6833, 0.1689, 0.9528], ["O", 0.8041, 0.0429, 0.6365], ["O", 0.2972, 0.556, 0.6324], ["O", 0.532, 0.5947, 0.7401], ["O", 0.8548, 0.2075, 0.7386], ["O", 0.5461, 0.9753, 0.8082], ["Al", 0.837, 0.634, 0.8341], ["O", 0.9156, 0.8174, 0.7787], ["P", 0.1261, 0.5677, 0.8964], ["O", 0.485, 0.6967, 0.8191], ["O", 0.5524, 0.0373, 0.9628], ["O", 0.4067, 0.3378, 0.749], ["P", 0.5954, 0.0827, 0.7852]]}, "definitions": "The barrier for holes is the channel's valence edge less the insulator's, and that for electrons is the insulator's conduction edge less the channel's. By our own rule, the glass's valence edge passes over one filled level for every 20 anions, which in oxides usually puts it 0.2 to 0.7 eV under the highest, and with nitrogen can put it further. Its conduction edge passes over up to as many empty levels that are spread over fewer than ten atoms.", "run_times": ["r²SCAN and HSE06 on the channel's crystal (4 atoms): 11 s on 16 vCPUs (Intel Xeon).", "melt, quench and vibrations of the glass with PET-MAD, 6 runs (115 atoms): 2,395 to 2,851 s each on 4 vCPUs (AMD EPYC).", "r²SCAN relaxation of the glass in the DFT code, 5 runs (115 atoms): 349 to 838 s each on 16 vCPUs (Intel Xeon).", "levels of the glass in the DFT code, once with HSE06 and twice with dielectric-dependent PBE0, 5 runs (115 atoms): 348 to 466 s each on 16 vCPUs (Intel Xeon).", "r²SCAN relaxation of the glass in the DFT code, with no result: 1,314 s on 16 vCPUs (Intel Xeon).", "melt and quench of the insulator on the channel with PET-MAD, 10 runs (297 atoms): 1,341 to 1,916 s each on 16 vCPUs (AMD EPYC).", "r²SCAN relaxation of the stack in the DFT code, 10 runs (387 atoms): 606 to 2,445 s each on 16 vCPUs (Intel Xeon)."]}